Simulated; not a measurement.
{"formula": "Ga2SiSe", "space_group": "I-42d", "property": "phonon spectrum", "method": {"name": "harmonic phonons by finite displacements in r²SCAN", "program": "The DFT code for the forces and phonopy 4.13 for the interpolation, with our own scripts for the force constants and sums", "known_error": "In our tests of r²SCAN on insulators without moments, the highest optical frequency at Γ, without any longitudinal shift, was typically 1.3% from the measured one (91 crystals) and the entropy at 298 K 1.2% (62), with nine in ten within about 6 and 4%, but one soft polar mode was 30% too low."}, "notes": ["The force constants are from frozen waves at 4 distinct wavevectors, on a superlattice that is at least 11 Å across.", "The LO–TO splitting is from Born charges and ε∞ found by perturbation theory with r²SCAN.", "The optical frequencies at Γ are without the shift of the longitudinal modes.", "The sums over the modes are given whether or not the crystal survives to each temperature, and leave out anharmonicity and thermal expansion.", "An instability between the calculated wavevectors could be missed, as could a weak one to a uniform strain.", "The Debye temperature is that of a Debye spectrum with the same mean frequency, and can lie far from the usual one, which rests on the sound waves.", "The dispersion's lines are in the reciprocal axes of the conventional cell, and run from Γ up to the wave that doubles the primitive cell. A point with * is interpolated, which is least sure for the lowest branches, and can make a real mode imaginary. At ζ = 0 the longitudinal modes have their shift for that direction.", "Wavevectors q are in the reciprocal axes of the conventional cell.", "The remaining notes are on the crystal's structure and ground state.", "The gap in r²SCAN is typically 20 to 30% too narrow, by our tests."], "values": {"has_imaginary_modes": false, "highest_frequency_cm-1": 417, "optical_frequencies_at_gamma_cm-1": [74, 74, 109, 109, 114, 120, 171, 172, 174, 174, 179, 188, 188, 189, 241, 349, 349, 380, 398, 398, 411], "highest_longitudinal_frequency_at_gamma_cm-1": 417, "frequencies_at_zone_boundary_cm-1": {"q = (1/2, 1/2, 0)": [59, 59, 64, 64, 78, 78, 108, 108, 155, 155, 173, 173, 184, 184, 192, 192, 218, 218, 365, 365, 374, 374, 407, 407], "q = (0, 0, 1)": [61, 61, 69, 69, 83, 83, 96, 96, 130, 130, 177, 177, 188, 188, 192, 192, 226, 226, 361, 361, 381, 381, 404, 404], "q = (1/2, 0, 1/2)": [68, 73, 85, 85, 91, 94, 115, 119, 134, 138, 161, 164, 171, 181, 182, 182, 219, 226, 356, 360, 382, 387, 395, 405]}, "dispersion_cm-1": {"(ζ, 0, 0)": {"ζ = 0": [0, 0, 0, 74, 74, 109, 109, 114, 120, 171, 172, 174, 176, 179, 188, 189, 207, 241, 349, 353, 380, 398, 402, 411], "ζ = 1/4*": [38, 49, 64, 78, 84, 98, 107, 113, 120, 165, 168, 172, 175, 179, 182, 188, 216, 231, 353, 353, 380, 395, 400, 409], "ζ = 1/2*": [68, 73, 81, 85, 89, 100, 111, 120, 128, 148, 151, 170, 171, 178, 185, 186, 217, 226, 355, 363, 378, 389, 397, 404], "ζ = 3/4*": [66, 79, 79, 81, 83, 86, 96, 106, 131, 136, 174, 176, 177, 179, 186, 191, 220, 227, 359, 368, 375, 383, 400, 403], "ζ = 1": [61, 61, 69, 69, 83, 83, 96, 96, 130, 130, 177, 177, 188, 188, 192, 192, 226, 226, 361, 361, 381, 381, 404, 404]}, "(ζ, ζ, 0)": {"ζ = 0": [0, 0, 0, 74, 74, 109, 109, 114, 120, 171, 172, 174, 176, 179, 188, 189, 207, 241, 349, 353, 380, 398, 402, 411], "ζ = 1/8*": [25, 30, 51, 74, 82, 103, 104, 115, 119, 169, 171, 172, 178, 180, 184, 189, 211, 236, 351, 353, 380, 398, 399, 410], "ζ = 1/4*": [47, 59, 72, 82, 88, 98, 101, 110, 113, 167, 170, 173, 180, 181, 182, 190, 216, 225, 355, 355, 378, 393, 399, 409], "ζ = 3/8*": [62, 65, 71, 74, 76, 84, 97, 113, 133, 166, 173, 173, 182, 184, 188, 190, 218, 218, 359, 362, 374, 384, 403, 408], "ζ = 1/2": [59, 59, 64, 64, 78, 78, 108, 108, 155, 155, 173, 173, 184, 184, 192, 192, 218, 218, 365, 365, 374, 374, 407, 407]}, "(0, 0, ζ)": {"ζ = 0": [0, 0, 0, 74, 74, 109, 109, 114, 120, 171, 174, 174, 179, 188, 188, 189, 193, 241, 349, 349, 380, 398, 398, 417], "ζ = 1/4*": [18, 18, 35, 75, 75, 107, 107, 110, 113, 169, 174, 174, 182, 189, 189, 193, 196, 238, 350, 350, 383, 396, 396, 416], "ζ = 1/2*": [36, 36, 69, 74, 74, 99, 100, 103, 103, 163, 175, 175, 188, 189, 189, 192, 210, 233, 353, 353, 389, 391, 391, 414], "ζ = 3/4*": [53, 53, 72, 72, 84, 90, 98, 98, 104, 150, 176, 176, 188, 188, 192, 192, 220, 229, 358, 358, 385, 385, 397, 410], "ζ = 1": [61, 61, 69, 69, 83, 83, 96, 96, 130, 130, 177, 177, 188, 188, 192, 192, 226, 226, 361, 361, 381, 381, 404, 404]}}, "density_of_states": {"bin_width_cm-1": 25, "percent_of_modes": [0, 1, 10, 14, 9, 3, 12, 16, 6, 2, 0, 0, 0, 0, 9, 11, 6]}, "mean_frequency_cm-1": 198, "mean_frequency_by_element_cm-1": {"Ga": 157, "Si": 328, "Se": 149}, "debye_temperature_of_the_mean_frequency_K": 380, "widest_gap_cm-1": 108, "branch_groups": [{"branches": 18, "range_cm-1": [0, 241], "kinetic_energy_percent": {"Ga": 60, "Se": 33}}, {"branches": 6, "range_cm-1": [349, 417], "kinetic_energy_percent": {"Si": 81, "Ga": 19}}], "zero_point_energy_meV_per_atom": 36.8, "vibrational_free_energy_meV_per_atom": {"50 K": 36, "100 K": 33, "200 K": 15, "298 K": -14, "600 K": -142, "1000 K": -370}, "vibrational_entropy_J_per_K_mol_atoms": {"50 K": 3.6, "100 K": 10.9, "200 K": 23.1, "298 K": 31.8, "600 K": 48.4, "1000 K": 60.9}, "isochoric_heat_capacity_J_per_K_mol_atoms": {"50 K": 7.0, "100 K": 14.3, "200 K": 20.5, "298 K": 22.7, "600 K": 24.3, "1000 K": 24.7}, "isochoric_specific_heat_at_298_K_J_per_g_K": 0.368, "mean_on_site_force_constant_N_per_m": {"Ga": 135, "Si": 198, "Se": 116}, "rms_displacement_along_one_axis_at_298_K_Å": {"Ga": 0.102, "Si": 0.094, "Se": 0.091}, "rms_displacement_along_one_axis_at_0_K_Å": {"Ga": 0.046, "Si": 0.05, "Se": 0.042}, "rms_displacement_by_axis_at_298_K_Å": {"Ga": {"c": 0.102, "perpendicular to c": 0.102}, "Si": {"c": 0.093, "perpendicular to c": 0.094}, "Se": {"c": 0.091, "perpendicular to c": 0.09}}}, "structure": {"cell": {"a": 5.679, "c": 11.481}, "sites": [["Ga", "8d", 0.2233, 0.25, 0.125], ["Si", "4a", 0, 0, 0], ["Se", "4b", 0, 0, 0.5]], "relaxed_in": "r²SCAN", "starting_structure": "a calculated one from the Alexandria database"}, "ground_state": {"method": "r²SCAN", "program": "dft", "energy_above_hull_meV_per_atom": 37, "magnetic_order": "none"}, "notes_on_the_results": {"notes": ["The zone's boundary is listed only where a wave doubles the cell. The softest mode there has 62% of its kinetic energy on Ga and 31% on Se, and moves the atoms mostly perpendicular to c."]}, "run_times": {"this_property": ["r²SCAN single point, 9 runs (8 atoms, 128 k-points): 12 to 22 s each on 4 vCPUs (AMD EPYC), summing to 3.0 min.", "r²SCAN single point, 22 runs (16 atoms, 64 k-points): 11 to 22 s each on 16 vCPUs, summing to 5.9 min.", "r²SCAN DFPT permittivity and Born charges with their ground state (8 atoms, 147 k-points, further k-points of its own for the field's response): 35 s on 16 vCPUs (AMD EPYC).", "phonopy, phonon spectrum and thermal properties from given force constants (8 atoms): 2 s on 4 vCPUs (AMD EPYC).", "phonopy, phonon density of states from given force constants (8 atoms): 1 s on 4 vCPUs (AMD EPYC).", "phonopy, phonon dispersion from given force constants (8 atoms): 1 s on 4 vCPUs (AMD EPYC).", "Together these used 1.9 vCPU-hours."]}}